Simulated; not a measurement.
{"formula": "Ba4HfO6", "space_group": "R-3c", "property": "barrier to an ion's migration", "of": {"ion": "Ba", "charge": 2, "mechanism": "vacancy", "path": "the easiest"}, "method": {"name": "r²SCAN in a supercell, on paths from nudged elastic bands in the learned potential PET-MAD", "program": "The DFT code, with UPET 0.3.1 and ASE 3.30 for the paths", "known_error": "For doubly charged ions in crystals without moments we have compared only four barriers with measurements, which plain r²SCAN missed by 0.1 to 0.3 eV, three of them too low."}, "notes": ["The barrier is the least energy, above the lowest form of one isolated vacancy, at which the hops that were found join into an endless path. The energy to make the vacancy, its binding to other defects, and zero-point motion are left out.", "The supercell has 66 atoms and repeats every 10.4 Å, with the crystal's lattice held. The vacancy is made by removing Ba²⁺, against a uniform background charge, so no polaron goes with it.", "The potential's own figures and the size corrections come from structures that the learned potential PET-MAD relaxed and DFT didn't. The potential was trained on r²SCAN, and has no notion of charge.", "Each energy has its own size correction, for the strain between the defect and its periodic copies, which the potential finds in a cell of 198 atoms. By a sum over point charges, the charge's interaction with its copies makes the barrier too high by about 0.6 eV divided by the static permittivity, which wasn't calculated.", "An element's sites are numbered in the order in which the structure lists them.", "The search follows a limited number of forms and hops, and can miss a lower path.", "Fixed settings of the search for hops, unless a run says otherwise: BFGS relaxes the defect's forms to 0.015 eV/Å or for 150 steps, whichever comes first. Each hop is first relaxed halfway along, in up to 5 of the roomiest ways past the atoms in between. Only hops that may bear on a barrier, and a few more, get a band, by one of those ways. Another way gets one only if its middle lies below that band's top, so a lower way can be missed. A band starts with 5 to 9 images between its ends, and has springs of 1 eV/Å² and the improved tangent. FIRE moves it to 0.3 eV/Å or for 25 steps, and then, with its top image climbing and looser limits for the others, to 0.04 eV/Å or for 80 steps. A band that passes a resting place is split there. A top image that hasn't settled is then moved on its own, by BFGS. A hop is given up if its ends relax to other places, if over 0.12 eV/Å is left on its top image, or if an atom jumps over 2.2 Å between images. In a larger cell BFGS relaxes each form and saddle to 0.01 eV/Å or for 110 steps, with a saddle kept from moving along its unstable mode, or along its band if none is found. It counts as lost there if its fastest atom's distance to one of its 4 nearest neighbours changes by over 0.3 Å. Any band still running 120 minutes into the search is stopped, and so is any relaxation at 180 minutes.", "Fixed settings of the denser bands in PET-MAD: up to 12 hops that still have no saddle, and may decide the easiest path or the barrier that was asked for, get such bands from two starts, and keep the lower. Those have 7 to 35 images between their ends, whatever number the run has set, and springs of 5 eV/Å². FIRE moves them whole for up to 250 steps, and only then do their top images climb, by BFGS. They are given up 220 minutes into the search, and in this potential the search's other two limits on time are 180 minutes longer than usual.", "Fixed settings of DFT's correction of a hop: it takes up to 10 quasi-Newton steps, which start from the potential's force constants and move no atom over 0.2 Å. They end once the next is predicted to change the energy by under 0.02 eV, or 0.06 after the last that is allowed, and that change is added. A saddle whose first forces reach 0.15 eV/Å (rms) is also tested by a step off it, if any step is left.", "The values leave out spin–orbit coupling.", "The remaining notes are on the crystal's structure and ground state.", "The gap in r²SCAN is typically 20 to 30% too narrow, by our tests."], "structure": {"cell": {"a": 10.391, "c": 12.909}, "sites": [["Ba", "6a", 0, 0, 0.25], ["Ba", "18e", 0.3612, 0, 0.25], ["Hf", "6b", 0, 0, 0], ["O", "36f", 0.0229, 0.1762, 0.4043]], "relaxed_in": "r²SCAN", "starting_structure": "a calculated one from the Alexandria database"}, "values": {"barrier_eV": 1.85, "path_crosses_the_crystal": "in all three directions", "hops_calculated_in_DFT": [{"between": "Ba1 and Ba2", "length_Å": 3.96, "saddle_above_the_lowest_form_eV": 1.85}], "neighbours_of_the_moving_ion": {"at_the_limiting_saddle": "4 O at 2.49 to 2.68 Å, 1 more O at 3.22 Å and 2 Hf at 3.26 to 3.42 Å", "nearest_other_atom_there": "O at 3.29 Å", "nearest_O_there_had_they_not_moved": "2.28 to 2.69 Å", "nearest_O_when_it_is_on_its_lattice_site": "8 at 2.81 to 2.96 Å"}, "size_correction_in_the_barrier_eV": 0.1, "by_the_learned_potential_alone": {"barrier_eV": 1.62, "energies_along_the_limiting_hop_without_size_correction_eV": [0.0, 0.16, 0.75, 1.15, 1.13, 1.2, 1.4, 1.52, 1.36], "limiting_hop_bows_by_Å": 0.7}}, "ground_state": {"method": "r²SCAN", "program": "dft", "energy_above_hull_meV_per_atom": 58, "magnetic_order": "none"}, "notes_on_the_results": {"notes": ["As the potential relaxes it, without DFT, the vacancy is lowest at Ba1. It is 1.43 eV higher at Ba2.", "On the potential's vacancy and saddle, r²SCAN found forces of 0.07 eV/Å (rms). Relaxing them in r²SCAN moved atoms by up to 0.09 Å. That took 1 step for the vacancy and 1 step for the saddle.", "Of 6 candidate hops, the potential has a finished band for 3. With no correction for the cell's size, it has the limiting hop's top at 1.52 eV. The lowest hop that this calculation left to the potential is one from Ba1 to Ba2, of 3.75 Å along a, with its top at 1.61 eV. Those with no finished band include one from Ba2 to Ba2, of 3.96 Å, whose roughly relaxed middle lies at 2.71 eV.", "In the supercell the potential has 1.52 eV for the saddle that limits its own easiest path, and on the same structures, with no atom moved, a second potential, PET-OMat, has 1.75 eV."]}, "run_times": {"this_property": ["The learned potential PET-MAD, relaxations and nudged elastic bands for a vacancy's hops, then single points of the smaller cell in PET-OMat (65 atoms, at least 3 paths, minima and saddles relaxed again with 197 atoms): 89 min on 16 vCPUs (AMD EPYC).", "The learned potential PET-MAD, finite-difference Hessian to precondition DFT's steps, 2 runs (65 atoms): 39 to 44 s each on 4 vCPUs (Intel Xeon).", "r²SCAN single point, 4 runs (65 atoms, 1 k-point, charged cell): 15 to 28 s each on 4 vCPUs (AMD EPYC), summing to 92 s.", "Together these used 24 vCPU-hours."]}}